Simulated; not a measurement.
{"material": "amorphous Si₀.₉Ti₀.₁O₁.₇₁N₀.₁₉ on Si₃Ge", "family": "amorphous insulators on silicon, germanium and other cubic channels", "design": {"channel": "Si3Ge", "host": "Si", "guest": "Ti", "share": 0.1, "nitrogen": 0.1}, "what": "one periodic stack of amorphous Si₀.₉Ti₀.₁O₁.₇₁N₀.₁₉ and Si₃Ge(001), with two interfaces", "formula": "Ti5Ge24N10O93Si105", "method": "A stack is periodic, with two abrupt interfaces on Si₃Ge(001), and has no native oxide, interlayer, hydrogen or fixed charge. The insulator has just enough extra anions to take the electrons of the faces' cut bonds. The channel is an unstrained, ordered cell of eight atoms, and not a random alloy. The insulator was melted and quenched between the faces by the learned potential PET-MAD, with every mass set to 25 u, under restraints that keep the channel whole, its back bonds free of anions, the anions apart and the film unpolarised. Then r²SCAN relaxed it for up to about eight steps at one k-point, with the channel's inner planes held, and lined up the two sides by the potentials at their atoms. The insulator's edges are medians over 6 cells of the glass alone, which PET-MAD quenched and r²SCAN relaxed. They are from PBE0 with 1/ε∞ of exact exchange, in one snapshot of PET-MAD's zero-point and 300 K vibrations. The channel's edges are HSE06's at r²SCAN's lattice, with the valence edge raised as spin–orbit coupling raises r²SCAN's. The code is our DFT code, but for the channel's lattice and spin–orbit shift and the glass's ε∞, which are VASP's.", "check_against_measurements": {"summary": "This method failed its check, against internal photoemission from one group on 12 channels and photoemission from seven groups on silicon. Between channels, a change in the insulator's conduction edge over the channel's valence edge was 0.68 eV off (root mean square), where 0.5 was allowed and predicting no change gives 0.70. A change of insulator was 0.69 eV off for electrons, against 0.64, and 0.87 for holes, against 0.92. Without silica, both were about twice as far off as predicting no change. Against internal photoemission, the conduction edges of insulators other than silica lay 0.5 eV too low on silicon, on average, and 0.5 eV too high on germanium. Barriers for holes were 0.7 eV too high on average, and Al₂O₃'s and HfO₂'s on silicon 0.9 to 2.3 eV too high. Nine of the alloy channels weren't compared, SiGe among them. The channel's gap, which the barrier for electrons subtracts, is unchecked, as are the density, the permittivity and the bonds.", "properties": {}}, "caveats": ["The potential feels no long-range field, and it sets where the ions near the interface end up, and so the interface's dipole. Melting eight pairs again in r²SCAN moved their mean barriers by up to 0.7 eV, and the standard errors leave that out.", "A stack has a gap if r²SCAN gives it over 0.3 eV at its one k-point. The others are averaged in, and the mean is unsound if they are the majority.", "By our own rule, a cell is partly crystallised if its cations' strongest Bragg peak is over half a perfect crystal's. Glassy ones have 0.15 to 0.4 of it, and some lie between.", "The hybrid's gaps of these glasses can miss those of real films by about 2 eV either way. Silica's is 9.9 eV against a measured 8.9 (Afanas'ev and Stesmans, 2000)."], "against_photoemission": "This very pair wasn't compared. In the check's SiO₂ on Si, the insulator's conduction edge over the channel's valence edge is 0.11 eV below the median of 3 series of measurements (whose values span 0.2 eV), and the barrier for holes is 1.13 eV above the median of 5 series of measurements (whose values span 0.5 eV). Nitrogen moves the valence edge, and this design may miss by another amount.", "this_stack": {"electron_barrier_ev": null, "hole_barrier_ev": null, "r2scan_gap_at_one_k_point_ev": 0.062}, "mean_of_all_stacks": {"electron_barrier_ev": null, "hole_barrier_ev": null, "percent_with_a_gap": 40.0}, "partly_crystallised": false, "strongest_bragg_peak_of_the_cations": 0.279, "mean_atom_of_the_channel_faces": {"bonds_to_insulator_anions": 2.062, "bonds_to_insulator_cations": 0.062, "bonds_along_the_face": 0.0, "share_with_under_four_bonds": 0.0}, "largest_force_left_ev_angstrom": 0.427, "quench_ps": 13.8, "structure_from_learned_potential": {"lattice_angstrom": [[10.99, 0.0, 0.0], [0.0, 10.99, 0.0], [0.0, 0.0, 32.738]], "sites_fractional": [["Si", 0.0259, 0.0574, 0.4203], ["Si", 0.2542, 0.2398, 0.4177], ["Si", 0.0355, 0.527, 0.4202], ["Si", 0.2251, 0.7457, 0.4276], ["Si", 0.5093, 0.0162, 0.4168], ["Si", 0.7263, 0.213, 0.4131], ["Si", 0.5477, 0.5113, 0.4271], ["Si", 0.7313, 0.7345, 0.4195], ["Ge", 0.1394, 0.3827, 0.3788], ["Si", 0.3795, 0.1278, 0.3746], ["Ge", 0.1188, 0.8845, 0.3831], ["Si", 0.3785, 0.6249, 0.3882], ["Ge", 0.6302, 0.3757, 0.3779], ["Si", 0.8782, 0.1247, 0.3741], ["Ge", 0.6188, 0.8696, 0.378], ["Si", 0.883, 0.6305, 0.3805], ["Si", 0.0038, 0.2575, 0.3363], ["Ge", 0.2493, 0.9992, 0.3362], ["Si", 0.0018, 0.7552, 0.3374], ["Ge", 0.2617, 0.5099, 0.3368], ["Si", 0.5024, 0.2538, 0.3348], ["Ge", 0.7493, 0.9956, 0.335], ["Si", 0.4926, 0.7441, 0.338], ["Ge", 0.7585, 0.5046, 0.3364], ["Si", 0.1236, 0.1264, 0.2937], ["Si", 0.3764, 0.3736, 0.2937], ["Si", 0.1236, 0.6264, 0.2937], ["Si", 0.3764, 0.8736, 0.2937], ["Si", 0.6236, 0.1264, 0.2937], ["Si", 0.8764, 0.3736, 0.2937], ["Si", 0.6236, 0.6264, 0.2937], ["Si", 0.8764, 0.8736, 0.2937], ["Si", 0.9986, 0.0014, 0.2527], ["Si", 0.2514, 0.2486, 0.2527], ["Si", 0.9986, 0.5014, 0.2527], ["Si", 0.2514, 0.7486, 0.2527], ["Si", 0.4986, 0.0014, 0.2527], ["Si", 0.7514, 0.2486, 0.2527], ["Si", 0.4986, 0.5014, 0.2527], ["Si", 0.7514, 0.7486, 0.2527], ["Ge", 0.1236, 0.3736, 0.2107], ["Si", 0.3764, 0.1264, 0.2107], ["Ge", 0.1236, 0.8736, 0.2107], ["Si", 0.3764, 0.6264, 0.2107], ["Ge", 0.6236, 0.3736, 0.2107], ["Si", 0.8764, 0.1264, 0.2107], ["Ge", 0.6236, 0.8736, 0.2107], ["Si", 0.8764, 0.6264, 0.2107], ["Si", 0.9986, 0.2486, 0.1678], ["Ge", 0.2514, 0.0014, 0.1678], ["Si", 0.9986, 0.7486, 0.1678], ["Ge", 0.2514, 0.5014, 0.1678], ["Si", 0.4986, 0.2486, 0.1678], ["Ge", 0.7514, 0.0014, 0.1678], ["Si", 0.4986, 0.7486, 0.1678], ["Ge", 0.7514, 0.5014, 0.1678], ["Si", 0.1236, 0.1264, 0.1259], ["Si", 0.3764, 0.3736, 0.1259], ["Si", 0.1236, 0.6264, 0.1259], ["Si", 0.3764, 0.8736, 0.1259], ["Si", 0.6236, 0.1264, 0.1259], ["Si", 0.8764, 0.3736, 0.1259], ["Si", 0.6236, 0.6264, 0.1259], ["Si", 0.8764, 0.8736, 0.1259], ["Si", 0.9965, 0.9982, 0.0837], ["Si", 0.2517, 0.2477, 0.0848], ["Si", 0.0002, 0.5032, 0.0839], ["Si", 0.2532, 0.7432, 0.084], ["Si", 0.5056, 0.9993, 0.0832], ["Si", 0.7518, 0.2448, 0.087], ["Si", 0.4974, 0.5005, 0.086], ["Si", 0.7552, 0.7517, 0.0832], ["Ge", 0.121, 0.3679, 0.0437], ["Si", 0.3828, 0.1305, 0.0434], ["Ge", 0.1191, 0.8647, 0.043], ["Si", 0.3827, 0.6197, 0.0412], ["Ge", 0.6215, 0.3667, 0.0484], ["Si", 0.8626, 0.1191, 0.0438], ["Ge", 0.6265, 0.8687, 0.0383], ["Si", 0.8937, 0.643, 0.0412], ["Si", 0.9959, 0.2322, 0.0063], ["Ge", 0.2804, 0.9672, 0.0091], ["Si", 0.042, 0.7315, 0.9901], ["Ge", 0.2398, 0.5039, 0.0003], ["Si", 0.4974, 0.2637, 0.0014], ["Ge", 0.7539, 0.995, 0.9915], ["Si", 0.4947, 0.7481, 0.9971], ["Ge", 0.7461, 0.5103, 0.0136], ["O", 0.2398, 0.0504, 0.4858], ["Si", 0.7359, 0.6519, 0.5405], ["Si", 0.9381, 0.5641, 0.7156], ["O", 0.8198, 0.6365, 0.6962], ["Si", 0.3343, 0.9369, 0.4885], ["O", 0.3945, 0.5862, 0.5855], ["O", 0.9392, 0.4139, 0.8998], ["O", 0.5573, 0.8902, 0.7889], ["Ti", 0.6768, 0.3623, 0.6308], ["O", 0.4529, 0.9678, 0.4605], ["N", 0.0887, 0.6002, 0.8688], ["O", 0.7241, 0.9919, 0.7414], ["O", 0.3941, 0.8999, 0.8919], ["O", 0.5473, 0.1539, 0.8857], ["Si", 0.8477, 0.3603, 0.9337], ["O", 0.5962, 0.6044, 0.5401], ["O", 0.2406, 0.9861, 0.9563], ["O", 0.7317, 0.3949, 0.5299], ["Si", 0.9204, 0.2887, 0.7128], ["O", 0.8059, 0.57, 0.5771], ["O", 0.9717, 0.0391, 0.4663], ["O", 0.5841, 0.5271, 0.8282], ["Si", 0.3501, 0.0428, 0.5706], ["O", 0.0733, 0.1603, 0.8291], ["O", 0.5972, 0.4869, 0.6097], ["O", 0.2289, 0.0412, 0.5988], ["O", 0.0163, 0.4231, 0.8248], ["O", 0.2697, 0.6244, 0.7038], ["Si", 0.7023, 0.5986, 0.9435], ["N", 0.1747, 0.6547, 0.6185], ["Si", 0.0809, 0.0121, 0.593], ["O", 0.257, 0.4668, 0.6427], ["O", 0.2135, 0.4657, 0.5583], ["O", 0.155, 0.3305, 0.8807], ["N", 0.2963, 0.1125, 0.8645], ["O", 0.2441, 0.4641, 0.9464], ["O", 0.6263, 0.5604, 0.9041], ["Si", 0.841, 0.4345, 0.5597], ["Si", 0.5941, 0.2288, 0.791], ["Si", 0.0908, 0.7466, 0.5876], ["O", 0.9662, 0.2988, 0.6654], ["O", 0.6508, 0.1061, 0.8084], ["Si", 0.5152, 0.5214, 0.5699], ["O", 0.419, 0.1293, 0.675], ["Si", 0.1527, 0.1828, 0.8694], ["Si", 0.168, 0.1104, 0.9494], ["O", 0.0487, 0.559, 0.6829], ["Si", 0.4229, 0.1323, 0.724], ["O", 0.067, 0.0558, 0.545], ["O", 0.2747, 0.8127, 0.4699], ["O", 0.6936, 0.005, 0.4945], ["O", 0.7795, 0.2309, 0.4594], ["O", 0.088, 0.1153, 0.9082], ["Si", 0.3618, 0.3513, 0.7769], ["N", 0.0177, 0.2388, 0.7462], ["Si", 0.3933, 0.6175, 0.7313], ["Si", 0.5918, 0.6319, 0.8626], ["O", 0.8296, 0.6223, 0.5035], ["N", 0.7817, 0.4755, 0.9596], ["O", 0.6372, 0.6277, 0.4354], ["O", 0.4933, 0.743, 0.9462], ["O", 0.6135, 0.1199, 0.4242], ["O", 0.0829, 0.3094, 0.5947], ["Si", 0.4239, 0.2118, 0.8638], ["Si", 0.1352, 0.7294, 0.8966], ["O", 0.3994, 0.4872, 0.7582], ["O", 0.985, 0.1091, 0.6168], ["Si", 0.9719, 0.2534, 0.6197], ["Si", 0.6778, 0.9732, 0.7884], ["O", 0.0854, 0.1243, 0.99], ["O", 0.8782, 0.9024, 0.9739], ["O", 0.2649, 0.2211, 0.95], ["O", 0.4579, 0.6866, 0.869], ["O", 0.8515, 0.1459, 0.5272], ["Si", 0.1844, 0.581, 0.666], ["O", 0.3489, 0.1673, 0.5426], ["O", 0.3875, 0.8526, 0.0024], ["O", 0.4256, 0.3685, 0.9757], ["O", 0.784, 0.716, 0.9349], ["N", 0.4592, 0.2692, 0.8124], ["O", 0.114, 0.6492, 0.444], ["O", 0.3983, 0.9987, 0.7427], ["O", 0.512, 0.6238, 0.701], ["Si", 0.1089, 0.3666, 0.5505], ["Si", 0.7665, 0.8792, 0.5027], ["O", 0.2312, 0.3551, 0.7965], ["Ti", 0.076, 0.2884, 0.7929], ["O", 0.5723, 0.1739, 0.7384], ["O", 0.1467, 0.2711, 0.5162], ["Si", 0.4016, 0.7598, 0.9079], ["O", 0.669, 0.5512, 0.7566], ["O", 0.8436, 0.3347, 0.5998], ["O", 0.1679, 0.8606, 0.8705], ["Ti", 0.6689, 0.5649, 0.7039], ["N", 0.0655, 0.684, 0.5418], ["O", 0.6311, 0.6194, 0.9881], ["O", 0.6682, 0.4089, 0.6816], ["O", 0.557, 0.4303, 0.4697], ["N", 0.0308, 0.7625, 0.9375], ["Si", 0.8871, 0.8215, 0.9323], ["O", 0.3648, 0.9292, 0.5378], ["O", 0.9775, 0.4368, 0.5399], ["O", 0.3549, 0.2517, 0.7392], ["O", 0.9276, 0.7469, 0.8304], ["O", 0.492, 0.3963, 0.5452], ["Si", 0.0609, 0.4467, 0.8731], ["O", 0.7085, 0.7961, 0.539], ["Si", 0.7307, 0.148, 0.4975], ["O", 0.3948, 0.3301, 0.8932], ["O", 0.7451, 0.268, 0.9142], ["O", 0.8973, 0.908, 0.5224], ["Si", 0.4151, 0.8822, 0.7754], ["O", 0.1266, 0.6152, 0.9948], ["Ti", 0.9975, 0.6077, 0.5001], ["O", 0.9971, 0.4688, 0.4633], ["O", 0.7778, 0.8125, 0.4589], ["O", 0.3277, 0.9132, 0.8133], ["Si", 0.8132, 0.8193, 0.848], ["O", 0.5827, 0.2332, 0.6235], ["O", 0.605, 0.2143, 0.5115], ["Si", 0.6937, 0.1024, 0.7115], ["O", 0.2679, 0.7064, 0.9185], ["O", 0.7859, 0.9209, 0.8143], ["Si", 0.29, 0.9467, 0.8604], ["N", 0.0445, 0.8737, 0.6057], ["O", 0.8796, 0.4291, 0.7231], ["Si", 0.3291, 0.3476, 0.9373], ["Si", 0.2606, 0.5389, 0.5983], ["O", 0.467, 0.0377, 0.6022], ["O", 0.9285, 0.2878, 0.9669], ["O", 0.8591, 0.8863, 0.8892], ["Si", 0.6949, 0.4843, 0.7994], ["O", 0.3221, 0.2636, 0.4634], ["O", 0.5706, 0.1923, 0.9665], ["O", 0.7957, 0.2027, 0.7068], ["Ti", 0.9719, 0.5976, 0.8144], ["Si", 0.2639, 0.1894, 0.5019], ["O", 0.9919, 0.6124, 0.7588], ["O", 0.6913, 0.7375, 0.8536], ["Si", 0.9542, 0.0416, 0.5149], ["N", 0.1268, 0.1648, 0.4216], ["O", 0.711, 0.0394, 0.9397], ["O", 0.6353, 0.0529, 0.6692], ["O", 0.6905, 0.3378, 0.7902], ["Si", 0.644, 0.1634, 0.9243], ["Si", 0.5236, 0.1083, 0.6407], ["O", 0.3917, 0.745, 0.7581], ["O", 0.8184, 0.5329, 0.8184], ["Si", 0.5944, 0.361, 0.5114]]}, "structure_after_r2scan": {"lattice_angstrom": [[10.99, 0.0, 0.0], [0.0, 10.99, 0.0], [0.0, 0.0, 32.738]], "sites_fractional": [["Si", 0.0265, 0.0474, 0.4188], ["Si", 0.2447, 0.2393, 0.417], ["Si", 0.0457, 0.5347, 0.419], ["Si", 0.2423, 0.7464, 0.422], ["Si", 0.5112, 0.0144, 0.4156], ["Si", 0.7298, 0.2077, 0.4125], ["Si", 0.5509, 0.503, 0.4285], ["Si", 0.7338, 0.7268, 0.4194], ["Ge", 0.1371, 0.3844, 0.3777], ["Si", 0.3777, 0.1279, 0.3756], ["Ge", 0.1249, 0.883, 0.3813], ["Si", 0.3898, 0.6196, 0.3868], ["Ge", 0.6319, 0.3711, 0.3785], ["Si", 0.8807, 0.1215, 0.3735], ["Ge", 0.6222, 0.866, 0.3782], ["Si", 0.8871, 0.6295, 0.3806], ["Si", 0.0037, 0.2565, 0.336], ["Ge", 0.2511, 0.0013, 0.3352], ["Si", 0.0032, 0.7552, 0.3367], ["Ge", 0.263, 0.5109, 0.336], ["Si", 0.5012, 0.2517, 0.3351], ["Ge", 0.7494, 0.9957, 0.3346], ["Si", 0.496, 0.7437, 0.337], ["Ge", 0.7583, 0.5043, 0.3366], ["Si", 0.1236, 0.1264, 0.2937], ["Si", 0.3764, 0.3736, 0.2937], ["Si", 0.1236, 0.6264, 0.2937], ["Si", 0.3764, 0.8736, 0.2937], ["Si", 0.6236, 0.1264, 0.2937], ["Si", 0.8764, 0.3736, 0.2937], ["Si", 0.6236, 0.6264, 0.2937], ["Si", 0.8764, 0.8736, 0.2937], ["Si", 0.9986, 0.0014, 0.2527], ["Si", 0.2514, 0.2486, 0.2527], ["Si", 0.9986, 0.5014, 0.2527], ["Si", 0.2514, 0.7486, 0.2527], ["Si", 0.4986, 0.0014, 0.2527], ["Si", 0.7514, 0.2486, 0.2527], ["Si", 0.4986, 0.5014, 0.2527], ["Si", 0.7514, 0.7486, 0.2527], ["Ge", 0.1236, 0.3736, 0.2107], ["Si", 0.3764, 0.1264, 0.2107], ["Ge", 0.1236, 0.8736, 0.2107], ["Si", 0.3764, 0.6264, 0.2107], ["Ge", 0.6236, 0.3736, 0.2107], ["Si", 0.8764, 0.1264, 0.2107], ["Ge", 0.6236, 0.8736, 0.2107], ["Si", 0.8764, 0.6264, 0.2107], ["Si", 0.9986, 0.2486, 0.1678], ["Ge", 0.2514, 0.0014, 0.1678], ["Si", 0.9986, 0.7486, 0.1678], ["Ge", 0.2514, 0.5014, 0.1678], ["Si", 0.4986, 0.2486, 0.1678], ["Ge", 0.7514, 0.0014, 0.1678], ["Si", 0.4986, 0.7486, 0.1678], ["Ge", 0.7514, 0.5014, 0.1678], ["Si", 0.1236, 0.1264, 0.1259], ["Si", 0.3764, 0.3736, 0.1259], ["Si", 0.1236, 0.6264, 0.1259], ["Si", 0.3764, 0.8736, 0.1259], ["Si", 0.6236, 0.1264, 0.1259], ["Si", 0.8764, 0.3736, 0.1259], ["Si", 0.6236, 0.6264, 0.1259], ["Si", 0.8764, 0.8736, 0.1259], ["Si", 0.9939, 0.9989, 0.0839], ["Si", 0.2487, 0.25, 0.0847], ["Si", 0.9973, 0.506, 0.0841], ["Si", 0.2489, 0.7463, 0.0838], ["Si", 0.5027, 0.0009, 0.083], ["Si", 0.7486, 0.2469, 0.0873], ["Si", 0.495, 0.5022, 0.0859], ["Si", 0.7519, 0.7555, 0.0829], ["Ge", 0.1158, 0.3703, 0.0432], ["Si", 0.3774, 0.131, 0.043], ["Ge", 0.1135, 0.8674, 0.0416], ["Si", 0.3769, 0.6221, 0.0414], ["Ge", 0.6178, 0.3669, 0.0479], ["Si", 0.8562, 0.1184, 0.0445], ["Ge", 0.6196, 0.8697, 0.0371], ["Si", 0.8862, 0.6434, 0.0407], ["Si", 0.9848, 0.2363, 0.0078], ["Ge", 0.2742, 0.9708, 0.0076], ["Si", 0.0305, 0.7319, 0.9906], ["Ge", 0.2322, 0.5093, 0.001], ["Si", 0.4919, 0.2649, 0.0017], ["Ge", 0.7454, 0.9986, 0.9907], ["Si", 0.4842, 0.7495, 0.9966], ["Ge", 0.7374, 0.5126, 0.0135], ["O", 0.2415, 0.0469, 0.4821], ["Si", 0.7239, 0.6401, 0.5453], ["Si", 0.8981, 0.554, 0.7065], ["O", 0.7798, 0.6298, 0.6908], ["Si", 0.3368, 0.9346, 0.486], ["O", 0.3996, 0.5363, 0.6005], ["O", 0.9311, 0.4153, 0.902], ["O", 0.5347, 0.8981, 0.7827], ["Ti", 0.6772, 0.3448, 0.6507], ["O", 0.458, 0.9677, 0.4599], ["N", 0.0658, 0.6072, 0.8666], ["O", 0.7157, 0.0053, 0.743], ["O", 0.3785, 0.9018, 0.8932], ["O", 0.5348, 0.1592, 0.8847], ["Si", 0.8353, 0.3619, 0.9347], ["O", 0.5854, 0.5956, 0.5518], ["O", 0.2268, 0.9919, 0.9551], ["O", 0.7298, 0.3796, 0.5356], ["Si", 0.8929, 0.2735, 0.7081], ["O", 0.8085, 0.5621, 0.5801], ["O", 0.9715, 0.0159, 0.4641], ["O", 0.5553, 0.526, 0.8284], ["Si", 0.342, 0.0388, 0.5686], ["O", 0.0557, 0.1609, 0.8305], ["O", 0.6236, 0.4575, 0.614], ["O", 0.2225, 0.0321, 0.5977], ["O", 0.9933, 0.4242, 0.8263], ["O", 0.2338, 0.6244, 0.7062], ["Si", 0.6842, 0.5988, 0.9435], ["N", 0.1765, 0.64, 0.6178], ["Si", 0.078, 0.9945, 0.5898], ["O", 0.2237, 0.4502, 0.6497], ["O", 0.2111, 0.442, 0.5636], ["O", 0.1437, 0.3387, 0.8778], ["N", 0.28, 0.1172, 0.8659], ["O", 0.2387, 0.4698, 0.9467], ["O", 0.6083, 0.5589, 0.904], ["Si", 0.8295, 0.4176, 0.5688], ["Si", 0.5641, 0.2335, 0.7895], ["Si", 0.0898, 0.7266, 0.5857], ["O", 0.9786, 0.2383, 0.6697], ["O", 0.6229, 0.113, 0.8075], ["Si", 0.523, 0.4912, 0.5796], ["O", 0.3907, 0.1294, 0.6734], ["Si", 0.1378, 0.1895, 0.8703], ["Si", 0.1562, 0.1177, 0.9502], ["O", 0.0165, 0.5735, 0.6779], ["Si", 0.3945, 0.137, 0.7223], ["O", 0.071, 0.0345, 0.5413], ["O", 0.2833, 0.8104, 0.4659], ["O", 0.695, 0.9933, 0.4939], ["O", 0.7836, 0.2204, 0.4591], ["O", 0.0729, 0.1273, 0.9096], ["Si", 0.3326, 0.3563, 0.7761], ["N", 0.946, 0.2495, 0.7535], ["Si", 0.357, 0.6266, 0.7338], ["Si", 0.5689, 0.6301, 0.8631], ["O", 0.8045, 0.5994, 0.5061], ["N", 0.767, 0.478, 0.9589], ["O", 0.6433, 0.6179, 0.4353], ["O", 0.4794, 0.7364, 0.9455], ["O", 0.616, 0.1164, 0.4236], ["O", 0.0786, 0.2842, 0.5973], ["Si", 0.4079, 0.2161, 0.865], ["Si", 0.1169, 0.7321, 0.8966], ["O", 0.3681, 0.4963, 0.7604], ["O", 0.9722, 0.0837, 0.6111], ["Si", 0.9668, 0.2253, 0.6213], ["Si", 0.6551, 0.9807, 0.788], ["O", 0.0745, 0.1301, 0.9906], ["O", 0.8654, 0.9053, 0.9712], ["O", 0.2542, 0.2271, 0.9503], ["O", 0.4369, 0.6887, 0.869], ["O", 0.8562, 0.1314, 0.5255], ["Si", 0.1589, 0.5779, 0.6665], ["O", 0.3382, 0.164, 0.5413], ["O", 0.3829, 0.8607, 0.9972], ["O", 0.4194, 0.3716, 0.9769], ["O", 0.7628, 0.7184, 0.9346], ["N", 0.4299, 0.2731, 0.8116], ["O", 0.139, 0.6448, 0.4342], ["O", 0.3626, 0.0076, 0.7429], ["O", 0.4745, 0.6412, 0.704], ["Si", 0.1032, 0.3472, 0.5541], ["Si", 0.7634, 0.8658, 0.5036], ["O", 0.1953, 0.3534, 0.7898], ["Ti", 0.041, 0.2878, 0.7951], ["O", 0.5458, 0.1709, 0.7368], ["O", 0.1353, 0.2608, 0.5166], ["Si", 0.3839, 0.761, 0.9087], ["O", 0.6561, 0.5704, 0.7591], ["O", 0.8438, 0.3183, 0.6078], ["O", 0.1506, 0.8652, 0.8711], ["Ti", 0.6258, 0.5741, 0.7062], ["N", 0.0608, 0.6611, 0.5412], ["O", 0.6166, 0.6192, 0.9884], ["O", 0.6015, 0.4159, 0.6932], ["O", 0.5624, 0.4257, 0.4727], ["N", 0.0139, 0.7599, 0.9375], ["Si", 0.871, 0.8179, 0.9314], ["O", 0.3612, 0.9266, 0.5357], ["O", 0.967, 0.4167, 0.5454], ["O", 0.3359, 0.2623, 0.7366], ["O", 0.8936, 0.742, 0.8203], ["O", 0.4957, 0.3794, 0.5488], ["Si", 0.0452, 0.4536, 0.8735], ["O", 0.7019, 0.7844, 0.5398], ["Si", 0.7335, 0.1363, 0.4967], ["O", 0.383, 0.3349, 0.894], ["O", 0.7362, 0.2695, 0.9132], ["O", 0.8943, 0.8934, 0.5232], ["Si", 0.3882, 0.8919, 0.7751], ["O", 0.1205, 0.6194, 0.9921], ["Ti", 0.9688, 0.5684, 0.5092], ["O", 0.0078, 0.4807, 0.4635], ["O", 0.7777, 0.7987, 0.4601], ["O", 0.3128, 0.9236, 0.8153], ["Si", 0.7908, 0.8147, 0.8456], ["O", 0.5768, 0.2271, 0.6316], ["O", 0.6084, 0.2035, 0.5106], ["Si", 0.6641, 0.0977, 0.71], ["O", 0.2496, 0.7082, 0.918], ["O", 0.7555, 0.9263, 0.8166], ["Si", 0.2733, 0.9515, 0.8626], ["N", 0.0482, 0.8555, 0.6032], ["O", 0.8488, 0.413, 0.6968], ["Si", 0.3222, 0.3524, 0.9391], ["Si", 0.2561, 0.5113, 0.6047], ["O", 0.4573, 0.0396, 0.6007], ["O", 0.912, 0.2904, 0.9691], ["O", 0.8507, 0.8725, 0.886], ["Si", 0.6669, 0.4878, 0.7994], ["O", 0.3098, 0.2669, 0.463], ["O", 0.5605, 0.1962, 0.965], ["O", 0.7575, 0.2034, 0.6953], ["Ti", 0.9383, 0.5882, 0.8108], ["Si", 0.2552, 0.1849, 0.5002], ["O", 0.9392, 0.5712, 0.7539], ["O", 0.669, 0.7339, 0.8521], ["Si", 0.9543, 0.0236, 0.5127], ["N", 0.1191, 0.1618, 0.4221], ["O", 0.699, 0.0406, 0.9383], ["O", 0.5995, 0.0311, 0.672], ["O", 0.6564, 0.3449, 0.7851], ["Si", 0.6337, 0.1659, 0.9234], ["Si", 0.5024, 0.1041, 0.6417], ["O", 0.3528, 0.7553, 0.7598], ["O", 0.7904, 0.5202, 0.8225], ["Si", 0.5962, 0.3496, 0.5139]]}, "definitions": "The barrier for holes is the channel's valence edge less the insulator's, and that for electrons is the insulator's conduction edge less the channel's. By our own rule, the glass's valence edge passes over one filled level for every 20 anions, which in oxides usually puts it 0.2 to 0.7 eV under the highest, and with nitrogen can put it further. Its conduction edge passes over up to as many empty levels that are spread over fewer than ten atoms.", "notes_on_the_results": {"why_null": "Most of this design's stacks have no gap, so charge can cross their interfaces and pin the line-up. The mean barriers are left null, as are those of each stack with no gap."}, "run_times": ["r²SCAN and HSE06 on the channel's crystal in our DFT code (8 atoms): 120 s on 16 vCPUs (Intel Xeon).", "melt, quench and vibrations of the glass with PET-MAD, 6 runs (116 atoms): 2,760 to 3,113 s each on 4 vCPUs (AMD EPYC).", "r²SCAN relaxation of the glass in our DFT code, 6 runs (116 atoms): 142 to 260 s each on 16 vCPUs (AMD EPYC).", "levels of the glass in our DFT code, once with HSE06 and twice with dielectric-dependent PBE0, 6 runs (116 atoms): 180 to 379 s each on 16 vCPUs (AMD EPYC, Intel Xeon).", "melt and quench of the insulator on the channel with PET-MAD, 10 runs (237 atoms): 1,111 to 1,862 s each on 16 vCPUs (AMD EPYC).", "r²SCAN relaxation of the stack in our DFT code, 10 runs (237 atoms): 158 to 699 s each on 16 vCPUs (AMD EPYC, Intel Xeon)."]}